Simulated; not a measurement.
{"formula": "Rb2NaYbF6", "space_group": "R-3", "property": "magnetic ordering temperature, exchange couplings and magnons", "method": {"name": "r²SCAN fit to collinear orders' energies, with a classical Monte Carlo", "program": "The DFT code and UppASD 6.0.2", "known_error": "Our tests had too few crystals with such spins to give its error."}, "notes": ["The couplings are from the energies of collinear orders, with the relaxed crystal held. 17 runs were made, in cells of up to 40 atoms. The k-meshes have 16 to 32 points.", "The remaining notes are on the crystal's structure and ground state.", "r²SCAN binds trivalent Yb too weakly, by about 0.6 eV for each Yb atom beyond its usual error, and divalent YbCl₂ by 0.4, in our tests against measurement. It also puts Yb's filled 4f levels too high, which narrows the gap of a compound of divalent Yb or closes it.", "Beside the open 4f shell of trivalent Ce, Eu or Yb, the gap in r²SCAN usually opens at the 4f levels, and was 4 to 8 times too narrow in our tests on five oxides.", "With spin–orbit coupling a gap in r²SCAN is usually too narrow, so it needn't be nearer the real one than the gap without.", "r²SCAN can choose the wrong magnetic order, or give one to a crystal that really has none."], "caution": "The crystal's structure or ground state is in some doubt; see the notes after the results.", "structure": {"cell": {"a": 6.221, "c": 15.1}, "sites": [["Rb", "6c", 0, 0, 0.2489], ["Na", "3a", 0, 0, 0], ["Yb", "3b", 0, 0, 0.5], ["F", "18f", 0.0089, 0.4829, 0.247]], "relaxed_in": "r²SCAN", "starting_structure": "a guess, made by putting other elements into another crystal's structure, and relaxing or resizing it with learned potentials"}, "values": {"neel_temperature_K": null}, "ground_state": {"method": "r²SCAN", "program": "dft", "energy_above_hull_meV_per_atom": 0, "magnetic_order": "antiferromagnetic"}, "notes_on_the_results": {"notes": ["Because of the f moments of Yb, none of the figures below is given as a value.", "They are fitted to E = −Σ J e·e over pairs of unit vectors, so a positive J favours parallel spins. There are 7 couplings, out to 8.8 Å, which take in those of longer bonds. The fit has no separate term for 2 bonds within that reach, the shortest at 8.77 Å, so their couplings are either missing or taken in by others. The fit misses the energies by 0.00 meV per spin, where those energies span 0.01 meV per spin. The spins are Yb 1.0 μB, by the orders' net moments. Spin–orbit coupling is left out, and the functional describes the f moments of Yb badly, so what follows may be far from the truth.", "No coupling reaches 0.01 meV, so its spins are as good as free, and there are no values.", "The remaining notes are on the crystal's structure and ground state.", "The crystal's relaxation began in space group I4/m with 10 atoms in the primitive cell, and didn't keep that symmetry."]}, "run_times": {"this_property": ["r²SCAN single point, 17 runs (spin-polarised): from 8 s to 39 s (both of those: 40 atoms, 16 k-points) on 16 vCPUs, summing to 6.1 min."]}}